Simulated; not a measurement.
{"formula": "Li2Mo(PO4)2", "space_group": "Cc", "property": "relaxed structure and formation energy", "method": {"name": "r²SCAN+U (U = 2.7 eV on Mo)", "program": "dft", "known_error": "On oxides and halides with a U in our tests, it missed measured formation enthalpies by 0.03 eV per atom and volumes by 1% on average. Its competing phases and elements may have used any of our builds. Put on one zero, their energies agreed within 0.13 meV per atom in nine of ten, but about one magnetic run in fifty ended in another state."}, "notes": ["A learned potential took the relaxation's first steps, and DFT finished it. No distortion of lower symmetry was looked for, except any that an order of spins or orbitals brings, so the crystal may be unstable against one.", "The hull is built from a list of measured and predicted phases of these elements, in the same method. Most of those were relaxed by a learned potential and then loosely by DFT, which in a few left the potential's cell as it was.", "The energies of the metals with a U, and of O₂, F₂ and Cl₂, each have a shift that is fitted to measured formation enthalpies.", "A label such as Li1 counts that element's sites, in the structure's order.", "The formation energy is relative to bcc Li, Mo's fitted energy, black P (measured enthalpies usually start from red P or else from white P, which lies higher) and O₂'s fitted energy.", "The gap in r²SCAN+U may be too narrow, but a U on Mo or W can also open a gap in a crystal that is really a metal.", "r²SCAN+U can choose the wrong magnetic order, or give one to a crystal that really has none."], "caution": "Some of these results are doubtful; see the notes after them.", "structure": {"cell": {"a": 8.968, "b": 4.825, "c": 15.644, "beta": 98.19}, "sites": [["Li", "4a", 0, 0.1678, 0], ["Li", "4a", 0.1806, 0.2181, 0.3857], ["Mo", "4a", 0.1341, 0.2879, 0.1943], ["P", "4a", 0.2819, 0.1905, 0.5863], ["P", "4a", 0.4891, 0.267, 0.3022], ["O", "4a", 0.0266, 0.0455, 0.729], ["O", "4a", 0.0392, 0.0994, 0.8888], ["O", "4a", 0.0781, 0.4893, 0.2971], ["O", "4a", 0.1747, 0.0624, 0.0891], ["O", "4a", 0.2442, 0.3986, 0.6545], ["O", "4a", 0.2692, 0.3128, 0.4969], ["O", "4a", 0.3204, 0.1908, 0.2882], ["O", "4a", 0.446, 0.0911, 0.6109]], "relaxed_in": "r²SCAN+U (U = 2.7 eV on Mo)", "before_relaxation": {"source": "a calculated one from the Alexandria database", "space_group": "Cc", "cell": {"a": 9.074, "b": 4.919, "c": 15.903, "beta": 98.04}, "sites": [["Li", "4a", 0, 0.168, 0], ["Li", "4a", 0.178, 0.219, 0.3845], ["Mo", "4a", 0.1332, 0.2868, 0.1936], ["P", "4a", 0.2808, 0.1937, 0.5853], ["P", "4a", 0.4881, 0.2682, 0.3018], ["O", "4a", 0.0263, 0.0448, 0.7297], ["O", "4a", 0.0386, 0.1031, 0.888], ["O", "4a", 0.0747, 0.4916, 0.2956], ["O", "4a", 0.1764, 0.0599, 0.0895], ["O", "4a", 0.2427, 0.3999, 0.6526], ["O", "4a", 0.2661, 0.3104, 0.4961], ["O", "4a", 0.3193, 0.1974, 0.2879], ["O", "4a", 0.4454, 0.1008, 0.6088]]}}, "values": {"formation_energy_eV_per_atom": -2.44, "energy_above_hull_meV_per_atom": 24, "band_gap_eV": 1.49, "gap_is_direct": true, "least_direct_gap_eV": 1.49, "density_g_per_cm3": 2.97, "volume_Å3_per_atom": 12.89, "magnetic_order": "ferromagnetic", "kind_of_order_is_decided_in_this_method": false, "net_moment_μB_per_formula_unit": 2.0, "dimensions_of_bonding": 3, "is_polar": true, "nearest_neighbours_Å": {"P–O": 1.51, "Li–O": 1.85, "Mo–O": 1.96}, "neighbours": {"Li1": "4 O at 1.85 to 2.20 Å [LiO₄, with angles of 70 to 158°]", "Li2": "4 O at 1.86 to 2.11 Å [LiO₄, with angles of 79 to 125°]", "Mo": "6 O at 1.96 to 2.11 Å [MoO₆ octahedron, angles 79 to 103°]", "P1 and P2": "4 O at 1.51 to 1.57 Å", "O1 and O5": "1 P at 1.53 to 1.54 Å and 1 Mo at 1.96 to 1.99 Å (P–O–Mo 148 to 154°)", "O2 and O6": "1 P at 1.51 Å and 2 Li at 1.85 to 2.07 Å", "O3, O4, O7 and O8": "1 P at 1.54 to 1.57 Å, 1 Mo at 2.00 to 2.11 Å and 1 Li at 2.01 to 2.20 Å"}, "shortest_distances_of_other_pairs_Å": {"Li–Mo": 2.98, "Li–Li": 3.18}, "lowest_mixture_of_other_formulas": [{"formula": "LiMoP2O7", "space_group": "P2_1", "share_of_atoms": 0.423, "formation_energy_eV_per_atom": -2.456, "structure_is_from": "the Materials Project"}, {"formula": "Li3PO4", "space_group": "Pmn2_1", "share_of_atoms": 0.308, "formation_energy_eV_per_atom": -2.662, "structure_is_from": "the Materials Project"}, {"formula": "MoO(PO4)", "space_group": "P4/n", "share_of_atoms": 0.269, "formation_energy_eV_per_atom": -2.251, "structure_is_from": "the Materials Project"}], "energy_above_that_mixture_meV_per_atom": 24}, "notes_on_the_results": {"notes": ["Through its 4 O, Li1 shares edges with 1 Mo and 1 P, and corners with 2 Li (Li–O–Li 109 to 111°) and 2 P. Through its 4 O, Li2 shares an edge with 1 Mo, and corners with 2 Li (Li–O–Li 109 to 111°) and 4 P. Through its 6 O, Mo shares edges with 2 Li, and corners with 6 P. Through its 4 O, P1 shares an edge with 1 Li, and corners with 2 Li and 3 Mo. Through its 4 O, P2 shares corners with 4 Li and 3 Mo.", "Another structure of this formula, one from the Materials Project in space group P2_1, lies 3 meV per atom above the crystal, which counts as a tie, and its volume is about 9% smaller.", "The magnetic order is undecided, since the lowest states are too close to rank with confidence.", "Occupations of the d shells' natural orbitals, out of 1 for each spin, with U = 2.7 eV on Mo: Mo, majority 0.98 × 2, 0.35, 0.31, 0.27 and minority 0.31, 0.29, 0.20, 0.14, 0.12.", "The electrons with a U may settle in several states, and this is the lowest that a search found in this cell.", "The band gap is direct, at the zone-boundary point k = (1, 0, 0). Both edges of the gap belong to the majority spin. Here k is in the reciprocal axes of the conventional cell."]}, "run_times": {"relaxation_and_ground_state": ["The learned potential PET-MAD, first guess at the structure, which DFT may not use (26 atoms): 14 s on 4 vCPUs (AMD EPYC).", "r²SCAN+U single point, 16 runs: from 14 s (26 atoms, 32 k-points, spin-polarised, light settings) to 1.8 min (26 atoms, 120 k-points, spin-polarised) on 16 vCPUs (Intel Xeon), summing to 8.4 min.", "r²SCAN+U single point, 5 runs (26 atoms, light settings): from 12 s (16 k-points) to 36 s (16 k-points, spin-polarised) on 4 vCPUs (Intel Xeon), summing to 2.2 min.", "r²SCAN+U search for the lowest filling of the orbitals, 2 runs (26 atoms, 9 k-points, spin-polarised, light settings): 35 s to 5.4 min each on 4 vCPUs (Intel Xeon).", "r²SCAN+U relaxation, 2 runs (26 atoms, 30 k-points): 40 s (11 steps) and 58 s (spin-polarised, 8 steps) on 16 vCPUs (Intel Xeon).", "r²SCAN+U single point with band energies, 2 runs (26 atoms, 120 k-points, spin-polarised): 41 s (bands at 17 k-points) and 1.8 min (bands at 86 k-points) on 16 vCPUs (Intel Xeon).", "Together these used 3.9 vCPU-hours."]}}